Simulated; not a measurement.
{"formula": "La2NBr2F", "space_group": "Ibam", "property": "point defect", "of": {"defect": "F vacancy"}, "method": {"name": "HSE06 supercell at one k-point, with the atoms held where r²SCAN left them after a search in PBEsol, and corrected for its size", "program": "VASP 6.6.1, with our DFT code for the band gap and the permittivities, and pydefect 0.10.1 for the correction", "known_error": "Seven anion vacancies' levels were 0.5 eV from measured ones on average."}, "notes": ["Charges from +1 to −1 were calculated, in a supercell of 60 atoms whose images lie 12.0 Å apart. There, at one mean-value k-point, away from Γ, VASP relaxed five defect structures with PBEsol, and then, with r²SCAN, the best at each charge that the defect held. A relaxation stops, often at its first step in the second functional, once it is predicted to gain under 4 meV more in the first or 8 meV in the second, and that gain is counted. One that runs out of steps may have up to 50 meV left. The size correction (after Kumagai and Oba) uses a static permittivity of 12.2 to 18.1 by axis.", "The remaining notes are on the crystal's structure and ground state.", "The gap of a halide in r²SCAN is typically 25 to 35% too narrow, by our tests."], "caution": "Some of these results are doubtful; see the notes after them.", "values": {"host_band_gap_eV": 3.76, "stable_charges": [1, 0, -1], "transition_levels": [{"charges": "+1/0", "above_valence_band_eV": 2.37, "below_conduction_band_eV": 1.39}, {"charges": "0/-1", "above_valence_band_eV": 3.32, "below_conduction_band_eV": 0.44}]}, "structure": {"cell": {"a": 6.016, "b": 14.862, "c": 5.983}, "sites": [["La", "8j", 0.2154, 0.0838, 0], ["N", "4a", 0, 0, 0.25], ["Br", "8j", 0.2323, 0.3193, 0], ["F", "4b", 0.5, 0, 0.25]], "relaxed_in": "r²SCAN", "starting_structure": "a calculated one, made by putting other elements into a structure from the Materials Project or the Crystallography Open Database and relaxing it with the learned potential PET-OMat"}, "ground_state": {"method": "r²SCAN", "program": "our DFT code", "energy_above_hull_meV_per_atom": 0, "magnetic_order": "none"}, "notes_on_the_results": {"notes": ["VASP then ran HSE06 on three of the defect's structures and on the perfect cell, with the atoms held. Those are the states that were stable in r²SCAN or might become so, and the hybrid hasn't tested any other charge. The valence-band top is the perfect cell's highest level, moved by r²SCAN's step from its k-point to the true top, and the gap of 3.8 eV is HSE06's by our DFT code.", "As the Fermi level rises through the gap, the defect's charge goes from +1 to 0, then −1. (+1/0) lies 2.37 eV above the valence-band top and 1.39 eV below the conduction-band bottom. (0/−1) lies 3.32 eV above the valence-band top and 0.44 eV below the conduction-band bottom.", "Counting from the valence-band top, the study from r²SCAN's energies, in the same gap, has (+1/0) at 2.31 eV; (0/−1) at 3.30 eV.", "At a charge of +1, its 4 nearest La (at first 2.59 Å away) move about 0.15 Å outwards, its 2 nearest F (at first 2.99 Å away) move about 0.05 Å inwards, and its 2 nearest N (at first 3.01 Å away) move about 0.1 Å inwards. At a charge of 0, with one unpaired electron and 84% of the atoms' spin on four La, its 4 nearest La (at first 2.59 Å away) move about 0.05 Å outwards, its 2 nearest F (at first 2.99 Å away) move by under 0.05 Å on average, and its 2 nearest N (at first 3.01 Å away) move about 0.05 Å inwards. At a charge of −1, its 4 nearest La (at first 2.59 Å away) move about 0.05 Å inwards, its 2 nearest F (at first 2.99 Å away) move about 0.05 Å outwards, and its 2 nearest N (at first 3.01 Å away) move by under 0.05 Å on average.", "Much of the conduction-band bottom lies on La, whose 4f levels r²SCAN misplaces, so the defect's levels are less sure than usual.", "HSE06 often makes so wide a gap too narrow, by a few tenths of an eV or, in the widest, by over 2 eV, so levels may lie further from one edge or both than is given, and one just inside the true gap may be missed."]}, "run_times": {"this_property": ["Our DFT code, r²SCAN single point (12 atoms, 32 k-points): 9 s on 4 vCPUs (Intel Xeon).", "Our DFT code, HSE06 single point with band energies (12 atoms, 32 k-points, bands at 1 k-point): 82 s on 16 vCPUs (Intel Xeon).", "Our DFT code, r²SCAN single point with band energies (12 atoms, 64 k-points, bands at 4 k-points): 17 s on 4 vCPUs (Intel Xeon).", "Our DFT code, r²SCAN DFPT Γ-point phonons, permittivity and Born charges with their ground state (12 atoms, 32 k-points, further k-points of its own for the field's response): 37 s on 16 vCPUs (Intel Xeon).", "pydefect, finite-size charge corrections, 7 runs: 2 to 3 s each on 4 vCPUs, summing to 16 s.", "Its runs, timed or not, include those on the perfect crystal, and the semilocal search for the defect's structures."]}}